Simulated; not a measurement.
{"formula": "Co3Sn2S2", "space_group": "R-3m", "property": "a calculation that gave no result", "of": "the elastic constants, and the bulk, shear and Young's moduli, in a hybrid", "method": {"name": "small strains in a hybrid, starting from the crystal as relaxed in B3LYP", "program": "dft", "in_general": "The crystal is strained slightly along each independent direction, in the hybrid that relaxed it and its own magnetic order. Each cell's atoms are relaxed on a coarse k-mesh, and r²SCAN's change of stress on a fine one corrects for that, except in a magnetic or correlated insulator, or where a strain nearly closes r²SCAN's gap. The moduli are Hill's means at 0 K. The DFT code relaxes the crystal and each strained cell's atoms, and gives the stresses. Our own scripts combine them and fit the constants."}, "notes": ["Its times may leave out other runs that it had begun."], "structure": {"cell": {"a": 5.614, "c": 13.535}, "sites": [["Co", "9d", 0.5, 0, 0.5], ["Sn", "3a", 0, 0, 0], ["Sn", "3b", 0, 0, 0.5], ["S", "6c", 0, 0, 0.2804]], "relaxed_in": "B3LYP", "starting_structure": "a measured one from the Crystallography Open Database"}, "notes_on_the_results": {"notes": ["The electrons did not reach self-consistency."]}, "run_times": {"this_calculation": ["r²SCAN relaxation in a fixed cell for the elastic constants, 3 runs (7 atoms, 12×12×12 k-mesh, spin-polarised): from 1.9 min (4 steps) to 16 min (5 steps) on 16 vCPUs, summing to 21 min.", "r²SCAN relaxation in a fixed cell for the elastic constants, with its SCF unconverged, 7 runs (7 atoms, 12×12×12 k-mesh, spin-polarised): 3.2 to 15 min each on 16 vCPUs, summing to 48 min.", "Together these used 18 vCPU-hours."]}}